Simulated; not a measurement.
{"formula": "Si3N4", "space_group": "P6_3/m", "property": "a dopant's or impurity's charge states, levels and formation energy", "of": {"defect": "Mg on Si's site"}, "series": ["Guests on Si's site in Si3N4 (P6_3/m)", "Mg on Si's site in different crystals"], "results": {"r²SCAN": {"method": {"name": "r²SCAN supercell at one k-point, searched from several starting structures in PBEsol, corrected for its size, and set against HSE06's band edges", "program": "VASP 6.6.1 for the supercells and the alignment of the band edges, and our DFT code for the host's permittivities, gap in HSE06 and competing phases, with our own scripts for the search, the relaxations and the size correction", "known_error": "As it's run here, against 16 measured levels of s and p elements on a site (12 in Si or Ge), this method was 0.09 eV off on average, or 7% of the gap (34% at worst), where guessing mid-gap is 31% off. That passed our mark. It gave no value for 2 more. The tests of the method as it's run here weren't blind: the calculation, and our rules for which values count, were refined after results on those cases had been seen, though nothing was fitted to them. Formation energies were checked only for 8 interstitial 3d metals in Si, and were 0.43 eV (16%) from measured ones on average, and mostly too low.", "formation_energies": "They are VASP's, all raised by 0.01 eV, which is our DFT code's difference from it on single points at a charge of −2, each with its own elements. That is because VASP's PAW files here are lighter."}, "values": {"host_band_gap_in_HSE06_eV": 5.77, "stable_charges": [0, -1, -2], "further_charges_may_be_stable": true, "transition_levels": [{"charges": "0/-1", "above_valence_band_eV": null, "below_conduction_band_eV": null}, {"charges": "-1/-2", "above_valence_band_eV": 1.62, "below_conduction_band_eV": 4.15}], "formation_energy_with_fermi_level_at_valence_band_top_eV": {"0": null, "-1": 6.04, "-2": 7.66}, "formation_energy_with_fermi_level_in_mid_gap_eV": 1.9, "growth_for_these_energies": {"favours_the_defect": "most", "chemical_potentials_from_elements_at_0_K_eV": {"Mg": -1.79, "Si": -1.6}, "in_equilibrium_with": ["N₂ gas at 1000 K and 1 bar", "solid MgSiN₂ from the Materials Project"]}, "unpaired_electrons": {"0": 2, "-1": 1, "-2": 0}, "capture_of_a_carrier": {"charge_before": -1, "captures": "electron", "zero_phonon_line_eV": 4.15, "relaxation_energy_eV": 0.78, "mean_phonon_energy_meV": 93, "huang_rhys_factor": 8.3, "classical_barrier_to_nonradiative_capture_eV": 3.64, "emission_peak_if_radiative_eV": 3.37, "emission_width_at_300_K_eV": 0.65}}, "bader_charges": {"method": "Bader's partition of r²SCAN's density in our DFT code, on VASP's structures and spins, in units of e. They are usually much smaller than formal charges.", "by_the_cell's_charge": {"0": {"guest": 1.71, "atom_that_it_replaces": 3.22, "nearest_neighbours": [{"element": "N", "count": 4, "mean_charge": -2.17, "in_the_perfect_crystal": -2.41}]}, "−1": {"guest": 1.7, "atom_that_it_replaces": 3.22, "nearest_neighbours": [{"element": "N", "count": 4, "mean_charge": -2.27, "in_the_perfect_crystal": -2.41}]}, "−2": {"guest": 1.7, "atom_that_it_replaces": 3.22, "nearest_neighbours": [{"element": "N", "count": 4, "mean_charge": -2.41, "in_the_perfect_crystal": -2.41}]}}}, "second_code": {"method": "Our DFT code repeated the stable states in r²SCAN as single points on VASP's structures and spins, with its own PAW files and its own energies of the elements. It then searched each for a lower electronic state, with the spin free and the atoms held. The structures, the band edges, any change in a larger supercell and any hydrogen-like estimate are taken from the first calculation, so those aren't checked.", "levels_above_valence_band": {"(−1/−2)": {"VASP_eV": 1.62, "dft_eV": 1.59, "difference_as_percent_of_the_gap": -0.5}}, "formation_energy_from_the_elements_in_mid_gap": {"VASP_eV": 1.7, "dft_eV": 1.71, "difference_as_percent": 0.6}, "search_by_charge": {"0": "It found no state more than 0.05 eV lower.", "−1": "It found no state more than 0.05 eV lower.", "−2": "It found no state more than 0.05 eV lower."}}, "g0w0": {"method": "Our DFT code ran G₀W₀ from r²SCAN, without spin–orbit coupling, on the host's own cell, with a k-mesh of 5×2×2, and on the defect's closed shells, with the supercell's 84 sites and one k-point. A closed shell's quasiparticle gives the level with the atoms held, and our own code corrects that for the cell's size, taking its charge as a point. VASP's energy of the relaxation that follows is added where an electron leaves, and subtracted where one arrives. A level that takes several electrons at once is the mean of its steps. These levels weren't converged in the cell's size or checked against measurements, and a d or f level can depend strongly on the functional from which G₀W₀ starts.", "host's_gap_eV": 6.63, "levels": {"(−1/−2)": {"r²SCAN's_level_as_percent_of_HSE06's_gap": 28, "G₀W₀'s_level_above_its_valence_band_eV": 1.59, "as_percent_of_its_gap": 24, "steps": [{"from_charge": -2, "to_charge": -1, "G₀W₀'s_level_with_the_atoms_held_eV": 1.09, "r²SCAN's_relaxation_energy_eV": 0.51}]}}}}, "HSE06": {"method": {"name": "HSE06 supercell at one k-point, with the atoms relaxed from where r²SCAN left them after a search in PBEsol, and corrected for its size", "program": "Our DFT code, after the semilocal runs in VASP 6.6.1, with our own scripts for the search, the relaxations and the size correction", "known_error": "As it's run here, against 18 measured levels of s and p elements on a site (13 in Si or Ge), this method was 0.08 eV off on average, or 9% of the gap (36% at worst), and mostly too high, where guessing mid-gap is 32% off. That passed our mark. The tests of the method as it's run here weren't blind: the calculation, and our rules for which values count, were refined after results on those cases had been seen, though nothing was fitted to them."}, "values": {"host_band_gap_eV": 5.77, "stable_charges": [0, -1, -2], "further_charges_may_be_stable": true, "transition_levels": [{"charges": "0/-1", "above_valence_band_eV": 0.52, "below_conduction_band_eV": 5.24}, {"charges": "-1/-2", "above_valence_band_eV": 1.41, "below_conduction_band_eV": 4.36}], "capture_of_a_carrier": {"charge_before": -1, "captures": "electron", "zero_phonon_line_eV": 4.36, "relaxation_energy_eV": 0.89, "mean_phonon_energy_meV": 92, "huang_rhys_factor": 9.7, "classical_barrier_to_nonradiative_capture_eV": 3.36, "emission_peak_if_radiative_eV": 3.47, "emission_width_at_300_K_eV": 0.7}}}, "DD-RSH-CAM": {"method": {"name": "DD-RSH-CAM supercell at one k-point, with the atoms relaxed from where r²SCAN left them after a search in PBEsol, and corrected for its size", "program": "Our DFT code, after the semilocal runs in VASP 6.6.1, with our own scripts for the search, the relaxations and the size correction", "known_error": "As it's run here, against 16 measured levels of s and p elements on a site (13 in Si or Ge), this method was 0.10 eV off on average, or 10% of the gap (42% at worst), and mostly too high, where guessing mid-gap is 31% off. That passed our mark. It gave no value for 2 more. The tests of the method as it's run here weren't blind: the calculation, and our rules for which values count, were refined after results on those cases had been seen, though nothing was fitted to them."}, "values": {"host_band_gap_eV": 6.87, "stable_charges": [0, -1, -2], "further_charges_may_be_stable": true, "transition_levels": [{"charges": "0/-1", "above_valence_band_eV": 1.25, "below_conduction_band_eV": 5.62}, {"charges": "-1/-2", "above_valence_band_eV": 2.17, "below_conduction_band_eV": 4.71}], "capture_of_a_carrier": {"charge_before": -1, "captures": "electron", "zero_phonon_line_eV": 4.71, "relaxation_energy_eV": 1.03, "mean_phonon_energy_meV": 93, "huang_rhys_factor": 11.1, "classical_barrier_to_nonradiative_capture_eV": 3.29, "emission_peak_if_radiative_eV": 3.68, "emission_width_at_300_K_eV": 0.75}}}}, "agreement": "The functionals r²SCAN, HSE06 and DD-RSH-CAM agree that this defect can turn negative (an acceptor level), and that it is stable at a charge of 0, −1 and −2. A level counts here however deep it is, and needn't dope the crystal. Further charges may be stable in each. Of the levels that can be compared, (0/−1) differs most: HSE06 and DD-RSH-CAM put it 9% and 18% of the way up their gaps, and differ by 9% of the gap. Levels that aren't settled in r²SCAN are left out of this comparison, and may differ more. These results aren't independent: the hybrids start from r²SCAN's structures and spins, or from each other's, and try no other charge, and r²SCAN takes HSE06's band edges.", "formation_energy_from_the_elements_in_mid_gap": {"about": "The guest comes from its element at 0 K, and any atom that it replaces returns to its own, so no compound limits their chemical potentials. The Fermi level is in the middle of HSE06's gap, and each method has its own lowest charge there. The elements have r²SCAN's structures and magnetic orders in each method, but for weak moments and moves worth under 0.05 eV, and any change that r²SCAN found in a larger supercell is added in each. Unless it's noted otherwise, the r²SCAN and rev-vdW-DF2 values are VASP's, shifted by our DFT code's difference from it on single points in r²SCAN. The HSE06 value comes from the same code and supercells as its levels, with no dispersion forces. The rev-vdW-DF2 value comes from single points in VASP on r²SCAN's structures and spins, at each charge within 0.5 eV of the lowest in r²SCAN. HSE06's and rev-vdW-DF2's formation energies haven't been checked against measurements.", "r²SCAN": {"program": "VASP, shifted towards our DFT code", "charge": -2, "energy_eV": 1.71}, "HSE06": {"program": "our DFT code", "charge": -2, "energy_eV": 1.75, "by_charge_with_fermi_level_at_valence_band_top_eV": {"0": 5.59, "−1": 6.11, "−2": 7.52}}, "rev-vdW-DF2": {"program": "VASP, shifted towards our DFT code", "charge": -2, "energy_eV": 1.63}, "agreement": {"on_the_sign": "they agree", "spread_eV": 0.12, "spread_as_percent_of_the_mean_size": 7}}, "explaining_quantities": {"about": "These are for the first supercell, and the charges that came out stable, except those whose energy is only an estimate. Each functional relaxes from the last one's structure, and stops once it's predicted to gain under 8 meV more (16 in r²SCAN, after its first step), so distances may be a few hundredths of an Å off its own minimum, or still the last one's. One k-point can split bonds that should be equal, by as much as 6% for a soft centre in a narrow gap, and so a splitting of that size doesn't show a real distortion. A guest's move off its site may be false too. Orbitals are Kohn–Sham ones at the supercell's one k-point, which misses the band edges, and count from that functional's own valence-band top with no correction for the cell's charge, so they aren't transition levels. The nearest atoms needn't all be bonded.", "host_band_edges_on_r²SCAN's_structure_with_the_mean_potentials_aligned": {"r²SCAN": {"valence_band_top_eV": 0.0, "conduction_band_bottom_eV": 4.98}, "HSE06": {"valence_band_top_eV": -0.69, "conduction_band_bottom_eV": 5.08}}, "host_static_permittivity_in_r²SCAN_principal_values": [7.8, 7.8, 7.8], "r²SCAN": {"moments_and_shares": "within VASP's atomic spheres", "nearest_atoms_of_the_replaced_atom_Å": {"N": [1.73, 1.73, 1.74, 1.74]}, "by_charge": {"0": {"is_settled": false, "nearest_atoms_Å": {"N": [1.92, 1.92, 1.96, 1.98]}, "guest_off_its_site_Å": 0.07, "largest_move_of_a_host_atom_Å": 0.23, "the_cell's_moment_μB": 2, "moment_on_the_guest_μB": -0.01, "highest_filled_orbital": {"eV": -0.17, "percent_on_the_guest": 0}, "lowest_empty_orbital": {"eV": -0.02, "percent_on_the_guest": 0}}, "-1": {"nearest_atoms_Å": {"N": [1.92, 1.92, 1.93, 2.0]}, "guest_off_its_site_Å": 0.09, "largest_move_of_a_host_atom_Å": 0.24, "the_cell's_moment_μB": 1, "moment_on_the_guest_μB": 0.0, "highest_filled_orbital": {"eV": -0.01, "percent_on_the_guest": 0}, "lowest_empty_orbital": {"eV": 0.56, "percent_on_the_guest": 0}}, "-2": {"nearest_atoms_Å": {"N": [1.94, 1.94, 1.94, 1.95]}, "guest_off_its_site_Å": 0.07, "largest_move_of_a_host_atom_Å": 0.24, "the_cell's_moment_μB": 0, "highest_filled_orbital": {"eV": 0.26, "percent_on_the_guest": 0}, "lowest_empty_orbital": {"eV": 5.4, "percent_on_the_guest": 0}}}}, "HSE06": {"moments_and_shares": "Hirshfeld's and Voronoi's, in our DFT code", "nearest_atoms_of_the_replaced_atom_Å": {"N": [1.73, 1.73, 1.74, 1.74]}, "by_charge": {"0": {"nearest_atoms_Å": {"N": [1.91, 1.91, 1.97, 2.01]}, "guest_off_its_site_Å": 0.11, "largest_move_of_a_host_atom_Å": 0.23, "the_cell's_moment_μB": 2, "moment_on_the_guest_μB": 0.03, "highest_filled_orbital": {"eV": -0.19, "percent_on_the_guest": 1}, "lowest_empty_orbital": {"eV": 0.91, "percent_on_the_guest": 1}}, "-1": {"nearest_atoms_Å": {"N": [1.92, 1.92, 1.93, 2.01]}, "guest_off_its_site_Å": 0.1, "largest_move_of_a_host_atom_Å": 0.24, "the_cell's_moment_μB": 1, "moment_on_the_guest_μB": 0.01, "highest_filled_orbital": {"eV": -0.04, "percent_on_the_guest": 1}, "lowest_empty_orbital": {"eV": 1.52, "percent_on_the_guest": 1}}, "-2": {"no_atom_moved_in_this_functional": true, "nearest_atoms_Å": {"N": [1.94, 1.94, 1.94, 1.95]}, "guest_off_its_site_Å": 0.07, "largest_move_of_a_host_atom_Å": 0.24, "the_cell's_moment_μB": 0, "highest_filled_orbital": {"eV": 0.22, "percent_on_the_guest": 1}, "lowest_empty_orbital": {"eV": 6.19, "percent_on_the_guest": 0}}}}, "DD-RSH-CAM": {"moments_and_shares": "Hirshfeld's and Voronoi's, in our DFT code", "nearest_atoms_of_the_replaced_atom_Å": {"N": [1.73, 1.74, 1.74, 1.74]}, "by_charge": {"0": {"nearest_atoms_Å": {"N": [1.91, 1.91, 1.98, 2.02]}, "guest_off_its_site_Å": 0.12, "largest_move_of_a_host_atom_Å": 0.23, "the_cell's_moment_μB": 2, "moment_on_the_guest_μB": 0.03, "highest_filled_orbital": {"eV": -0.2, "percent_on_the_guest": 1}, "lowest_empty_orbital": {"eV": 2.44, "percent_on_the_guest": 2}}, "-1": {"nearest_atoms_Å": {"N": [1.92, 1.92, 1.93, 2.02]}, "guest_off_its_site_Å": 0.1, "largest_move_of_a_host_atom_Å": 0.24, "the_cell's_moment_μB": 1, "moment_on_the_guest_μB": 0.01, "highest_filled_orbital": {"eV": -0.03, "percent_on_the_guest": 1}, "lowest_empty_orbital": {"eV": 3.05, "percent_on_the_guest": 1}}, "-2": {"nearest_atoms_Å": {"N": [1.94, 1.94, 1.94, 1.95]}, "guest_off_its_site_Å": 0.07, "largest_move_of_a_host_atom_Å": 0.24, "the_cell's_moment_μB": 0, "highest_filled_orbital": {"eV": 0.23, "percent_on_the_guest": 1}, "lowest_empty_orbital": {"eV": 7.31, "percent_on_the_guest": 0}}}}}, "structure": {"host": {"relaxed_in": "r²SCAN", "relaxed_by": "our DFT code", "cell": {"a": 7.606, "c": 2.906}, "sites": [["Si", "6h", 0.1754, 0.406, 0.25], ["N", "2c", "1/3", "2/3", 0.25], ["N", "6h", 0.3303, 0.2991, 0.25]], "starting_structure": "a measured one from the Crystallography Open Database"}, "defect_in_r²SCAN": {"supercell_vectors_Å": [[3.803, -6.587, 5.812], [-7.606, 0.0, 5.812], [-3.803, -6.587, -5.812]], "the_16_nearest_atoms_from_the_guest_by_charge_Å": {"0, not settled": [["N", -0.86, -0.53, 1.64], ["N", -0.86, -0.51, -1.64], ["N", 1.82, -0.73, 0.0], ["N", 0.31, 1.95, 0.0], ["Si", 0.05, -0.03, 2.93], ["Si", 0.06, -0.01, -2.93], ["N", -2.5, 1.73, 0.0], ["Si", -2.18, -1.53, 1.49], ["Si", -2.18, -1.52, -1.5], ["Si", -1.16, 2.84, 0.0], ["Si", 2.53, -1.15, 1.46], ["Si", 2.52, -1.16, -1.47], ["Si", 1.94, 2.49, -0.01], ["N", -2.13, -2.45, -0.01], ["N", 0.26, 1.71, 2.84], ["N", 0.28, 1.73, -2.83]], "-1": [["N", -0.88, -0.47, 1.64], ["N", -0.89, -0.46, -1.65], ["N", 1.8, -0.69, 0.0], ["N", 0.3, 1.98, 0.0], ["Si", 0.05, 0.03, -2.91], ["Si", 0.04, 0.0, 2.91], ["Si", -2.18, -1.47, -1.49], ["Si", -2.18, -1.48, 1.49], ["N", -2.51, 1.79, 0.0], ["Si", 2.51, -1.1, 1.43], ["Si", 2.51, -1.11, -1.44], ["Si", -1.16, 2.88, 0.0], ["Si", 1.93, 2.52, 0.0], ["N", -2.15, -2.41, -0.01], ["N", 0.28, 1.77, -2.83], ["N", 0.26, 1.75, 2.85]], "-2": [["N", -0.87, -0.54, 1.65], ["N", -0.87, -0.52, -1.65], ["N", 0.3, 1.92, 0.01], ["N", 1.79, -0.76, 0.0], ["Si", 0.05, -0.02, -2.92], ["Si", 0.04, -0.04, 2.92], ["Si", -1.09, 2.79, 0.0], ["Si", -2.17, -1.53, 1.49], ["N", -2.5, 1.74, 0.0], ["Si", -2.17, -1.53, -1.5], ["Si", 1.86, 2.43, 0.0], ["Si", 2.51, -1.16, 1.43], ["Si", 2.51, -1.16, -1.44], ["N", -2.14, -2.46, -0.01], ["N", 0.28, 1.71, -2.92], ["N", 0.26, 1.69, 2.93]]}}}, "notes": {"on all the methods": ["Charges from 0 to −2 were calculated, in a supercell of 84 atoms whose images lie 9.6 Å apart. There, at one mean-value k-point, away from Γ, VASP relaxed 34 defect structures with PBEsol, and then, with r²SCAN, the best at each charge that the defect held. A relaxation stops, often at its first step in the second functional, once it is predicted to gain under 4 meV more in the first or 8 meV in the second (16 after its first step), and that gain is counted. One that runs out of steps may have up to 50 meV left. The size correction (after Kumagai and Oba) uses a static permittivity of 7.7 to 7.8 by axis. Of the structures in PBEsol, 20 began from random distortions, at charges of 0, −1 and −2. Where PBEsol left other forms near the best there, the lowest few were relaxed in r²SCAN too. That stage found no clearly lower state that is counted.", "With r²SCAN, VASP also ran the states that are stable or nearly so in a larger supercell, of 168 atoms whose images lie 13.2 Å apart, but at a charge of 0, a carrier that was held in the first cell didn't stay localised there by our test, which can be too strict. So they all keep the first cell's energies, of which that state's is less sure than usual.", "No run was made at a positive charge, since the search stops where PBEsol shows no level of the defect's own for more holes, so such a state isn't ruled out.", "Only the nearest neighbours are listed, so longer bonds may be left out.", "Every value leaves out spin–orbit coupling, which in r²SCAN hardly changes the host's gap.", "The host was relaxed with its symmetry kept. On a coarser k-mesh that both codes took, VASP's gap with the supercell's PAW files differs from our DFT code's in HSE06 by −0.003 eV (−0.1%), and in DD-RSH-CAM by +0.005 eV (+0.1%).", "DD-RSH-CAM's share of exact exchange comes from the electronic permittivity in r²SCAN, and wasn't made self-consistent. Fitted to the screening in the random-phase approximation on r²SCAN's bands, its inverse range is 1.46 Å⁻¹.", "The search can still miss a lower structure. In 91 settled defects of a random sample, twelve further random starting structures at each charge that they held lowered the least energy at some Fermi level by over 0.1 eV in 11, in r²SCAN's first supercell. The median of those falls was 0.4 eV (17% of the gap), and the largest 1.9 eV. Counting unstable charges too, 27 of 424 states fell by over 0.1 eV. This record's values include no such further random structures.", "To scale any error here, 0.1 eV is 1.7% of this crystal's gap in HSE06. The tests and other runs of ours that the methods' notes cite mostly used earlier builds of the programs."], "on r²SCAN": ["Aligned by the mean electrostatic potential, HSE06's valence-band top lies 0.69 eV below r²SCAN's, and its conduction-band bottom 0.10 eV above r²SCAN's, whose gap is 4.98 eV with the supercell's settings. Unless it is said below, a deep level stays put while those edges move, so its depth changes by that edge's shift.", "It isn't clear whether one of its orbitals shifts with a band edge from r²SCAN to HSE06, which leaves its acceptor level (between 0.17 and 0.85 eV above the valence-band top) unsettled.", "At a charge of −2, it has 4 N at 1.94 Å, where Si had 4 N at 1.73 Å. At a charge of −1, with one unpaired electron and 60% of the atoms' spin on one N, it has 4 N at 1.92 to 2.00 Å, where Si had 4 N at 1.73 Å. At a charge of 0, with two unpaired electrons and 43% of the atoms' spin on two N, it has 4 N at 1.92 to 1.98 Å, where Si had 4 N at 1.73 Å.", "At a charge of −1 the defect can capture an electron from the conduction-band bottom, which frees 4.15 eV. The atoms then move, by 0.9 amu^½ Å in mass-weighted distance, and give 0.78 eV to phonons, so the emission peaks at 3.37 eV. Of that relaxation, 0.24 eV is the correction for the cell's size, mostly for the ions' polarisation beyond it. The motion and its forces are only those within the cell. By the forces that set off that motion, the phonons' mean energy is 93 meV, and so the Huang–Rhys factor is 8.3. That makes the band 0.64 eV wide at half its height in the cold, and 0.65 eV at 300 K. The two states' parabolas cross 3.6 eV up, which is the classical barrier to capture without light. Any error in HSE06's gap passes into these energies. Stiff modes rule the phonons' mean energy, so the Huang–Rhys factor is a lower bound. The electron is taken from its band's edge, though by this method it first traps itself in this crystal, by perhaps 0.28 eV, which would lower the zero-phonon line by as much. In our tests of an earlier version of this method in GaN, emission peaks were 0.15 to 0.9 eV too low, or 4 to 26% of its gap.", "These numbers aren't settled, and are only for information. With the Fermi level at the valence-band top, the formation energy came out at 5.19 eV at a charge of 0. Counted from the valence-band top, the runs put the level (0/−1) at 0.85 eV.", "N₂ is taken as no richer than at 1000 K and 1 bar, and all else is at 0 K. With the Fermi level less than 1.94 eV below the conduction-band bottom its energy is below zero, so it would form until it had pushed the Fermi level back.", "HSE06 often makes so wide a gap too narrow, by a few tenths of an eV or, in the widest, by over 2 eV, so levels may lie further from one edge or both than is given, and one just inside the true gap may be missed. The edges' error also passes into the formation energies of charged states, and of those with a shallow or localised carrier.", "The chemical potentials rest on energies at 0 K in r²SCAN, by our DFT code, of the elements, the host and any competing phases, each relaxed within its symmetry and searched for lower magnetic states in small cells. Those phases were picked from lists of known and predicted crystals by earlier calculations and learned potentials' estimates, so one may have been missed. Unmeasured cells that seem to be only the host with a little of the guest weren't counted."], "on HSE06": ["Our DFT code then relaxed the perfect cell and three of the defect's structures in HSE06, on the same lattice. The perfect cell's atoms hardly moved. The valence-band top and the gap of 5.77 eV are HSE06's by our DFT code for the crystal's own cell, whose atoms were relaxed likewise, but on a k-mesh and with its symmetry kept. That hardly changed the gap.", "At each structure's end our DFT code searched for a lower electronic state, with the net spin free. The atoms were held in that search, so it can miss a state that is lower only once they have moved. For the states that count it found none more than 0.03 eV lower.", "As the Fermi level rises through the gap, the defect's charge goes from 0 to −1, then −2. (0/−1) lies 0.52 eV above the valence-band top and 5.24 eV below the conduction-band bottom. (−1/−2) lies 1.41 eV above the valence-band top and 4.36 eV below the conduction-band bottom. No positive state was found to be stable in the gap.", "Counting from the valence-band top, the study from r²SCAN's energies, in the same gap, has (0/−1) at 0.85 eV; (−1/−2) at 1.62 eV. Not all of that study's levels are settled.", "At a charge of −2, it has 4 N at 1.94 Å, where Si had 4 N at 1.73 Å. At a charge of −1, with one unpaired electron and 63% of the atoms' spin on one N, it has 4 N at 1.92 to 2.01 Å, where Si had 4 N at 1.73 Å. At a charge of 0, with two unpaired electrons and 62% of the atoms' spin on two N, it has 4 N at 1.91 to 2.01 Å, where Si had 4 N at 1.73 Å.", "The defect's own relaxation in HSE06 gained 0.13 eV at 0, 0.02 eV at −1 and 0.00 eV at −2.", "At a charge of −1 the defect can capture an electron from the conduction-band bottom, which frees 4.36 eV. The atoms then move, by 1.0 amu^½ Å in mass-weighted distance, and give 0.89 eV to phonons, so the emission peaks at 3.47 eV. Of that relaxation, 0.24 eV is the correction for the cell's size, mostly for the ions' polarisation beyond it. The motion and its forces are only those within the cell. By the forces that set off that motion, the phonons' mean energy is 92 meV, and so the Huang–Rhys factor is 9.7. That makes the band 0.68 eV wide at half its height in the cold, and 0.70 eV at 300 K. The two states' parabolas cross 3.4 eV up, which is the classical barrier to capture without light. Any error in HSE06's gap passes into these energies. Stiff modes rule the phonons' mean energy, so the Huang–Rhys factor is a lower bound. This hybrid's light, as it's calculated here, wasn't checked against measurement.", "HSE06 often makes so wide a gap too narrow, by a few tenths of an eV or, in the widest, by over 2 eV, so levels may lie further from one edge or both than is given, and one just inside the true gap may be missed.", "The search can miss holes that are trapped on separate anions, and the hybrid was given a further start for them only where its notes say so, on one choice of atoms. So a state with several holes may lie lower than any here, by some tenths of an eV or more, which would move or add levels on the valence band's side."], "on DD-RSH-CAM": ["Our DFT code then relaxed the perfect cell and three of the defect's structures in DD-RSH-CAM, on the same lattice. The perfect cell's atoms moved by up to 0.01 Å, which gained 0.00 eV, and the defect's structures were given the same moves beforehand. The valence-band top and the gap of 6.87 eV are DD-RSH-CAM's by our DFT code for the crystal's own cell, whose atoms were relaxed likewise, but on a k-mesh and with its symmetry kept. That hardly changed the gap. DD-RSH-CAM's share of exact exchange falls from 100% at short range to 25% at long range, which is the inverse of the crystal's electronic permittivity, and is half way between at 0.3 Å.", "At each structure's end our DFT code searched for a lower electronic state, with the net spin free. The atoms were held in that search, so it can miss a state that is lower only once they have moved. For the states that count it found none more than 0.03 eV lower.", "As the Fermi level rises through the gap, the defect's charge goes from 0 to −1, then −2. (0/−1) lies 1.25 eV above the valence-band top and 5.62 eV below the conduction-band bottom. (−1/−2) lies 2.17 eV above the valence-band top and 4.71 eV below the conduction-band bottom. No positive state was found to be stable in the gap.", "Counting from the valence-band top, the study from r²SCAN's energies, in HSE06's gap of 5.8 eV, has (0/−1) at 0.85 eV; (−1/−2) at 1.62 eV. That puts (0/−1) 4.91 eV and (−1/−2) 4.15 eV below HSE06's conduction-band bottom. Not all of that study's levels are settled.", "At a charge of −2, it has 4 N at 1.95 Å, where Si had 4 N at 1.73 Å. At a charge of −1, with one unpaired electron and 68% of the atoms' spin on one N, it has 4 N at 1.92 to 2.02 Å, where Si had 4 N at 1.73 Å. At a charge of 0, with two unpaired electrons and 70% of the atoms' spin on two N, it has 4 N at 1.91 to 2.02 Å, where Si had 4 N at 1.73 Å.", "The defect's own relaxation in DD-RSH-CAM gained 0.30 eV at 0, 0.04 eV at −1 and 0.00 eV at −2.", "At a charge of −1 the defect can capture an electron from the conduction-band bottom, which frees 4.71 eV. The atoms then move, by 1.1 amu^½ Å in mass-weighted distance, and give 1.03 eV to phonons, so the emission peaks at 3.68 eV. Of that relaxation, 0.24 eV is the correction for the cell's size, mostly for the ions' polarisation beyond it. The motion and its forces are only those within the cell. By the forces that set off that motion, the phonons' mean energy is 93 meV, and so the Huang–Rhys factor is 11. That makes the band 0.73 eV wide at half its height in the cold, and 0.75 eV at 300 K. The two states' parabolas cross 3.3 eV up, which is the classical barrier to capture without light. Any error in DD-RSH-CAM's gap passes into these energies. Stiff modes rule the phonons' mean energy, so the Huang–Rhys factor is a lower bound. This hybrid's light, as it's calculated here, wasn't checked against measurement.", "The search can miss holes that are trapped on separate anions, and the hybrid was given a further start for them only where its notes say so, on one choice of atoms. So a state with several holes may lie lower than any here, by some tenths of an eV or more, which would move or add levels on the valence band's side."]}, "run_times": ["HSE06 single point, with a search for lower states, in our DFT code (84 atoms): 217 s on 8 vCPUs (AMD EPYC).", "HSE06 relaxation, with a search for lower states, in our DFT code, 4 runs (84 atoms): 79 to 724 s each on 8 vCPUs (AMD EPYC).", "HSE06 band edges of the host in our DFT code (14 atoms): 9 s on 16 vCPUs (AMD EPYC).", "HSE06 relaxation of the host's own cell in our DFT code (14 atoms): 15 s on 8 vCPUs (AMD EPYC).", "HSE06 band edges of the host in our DFT code (14 atoms): 36 s on 8 vCPUs (Intel Xeon).", "DD-RSH-CAM single point, with a search for lower states, in our DFT code (84 atoms): 264 s on 8 vCPUs (AMD EPYC).", "DD-RSH-CAM relaxation, with a search for lower states, in our DFT code, 4 runs (84 atoms): 142 to 1,786 s each on 8 vCPUs (AMD EPYC, Intel Xeon).", "DD-RSH-CAM band edges of the host in our DFT code (14 atoms): 12 s on 16 vCPUs (AMD EPYC).", "DD-RSH-CAM relaxation of the host's own cell in our DFT code (14 atoms): 55 s on 8 vCPUs (Intel Xeon).", "DD-RSH-CAM band edges of the host in our DFT code (14 atoms): 49 s on 8 vCPUs (Intel Xeon).", "HSE06 single point, with a search for lower states, in our DFT code (84 atoms): 9 s on one H200.", "DD-RSH-CAM single point, with a search for lower states, in our DFT code (84 atoms): 12 s on one H200.", "HSE06 single point of a reference in our DFT code, 2 runs (2 atoms): 13 to 24 s each on 8 vCPUs (AMD EPYC).", "r²SCAN single point, with a search for lower states, in our DFT code, 4 runs (84 atoms): 31 to 136 s each on 8 vCPUs (AMD EPYC, Intel Xeon).", "r²SCAN single point of a reference in our DFT code, 2 runs (2 atoms): 3 s each on 8 vCPUs (AMD EPYC).", "G₀W₀ of the host in our DFT code (14 atoms): 8 s on 16 vCPUs (AMD EPYC).", "G₀W₀ of a doped supercell in our DFT code (84 atoms): 48 s on 16 vCPUs (AMD EPYC)."]}